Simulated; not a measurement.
{"formula": "Dy2NiAs2", "space_group": "P6_3/mmc", "property": "band gap", "method": {"name": "HSE06, without phonons or spin–orbit coupling", "program": "our DFT code", "known_error": "In our tests HSE06 closed several narrow gaps, of up to 0.3 eV, and an optical one of 0.75 eV. A zero can also be false where the real crystal has a lower symmetry."}, "notes": ["The remaining notes are on the crystal's structure and ground state.", "Dy is calculated as trivalent, with its 4f electrons held in the core, so their moment and levels are left out. Its PAW file is pslibrary's, regenerated with an added f projector that was set by agreement with VASP."], "structure": {"cell": {"a": 4.073, "c": 14.223}, "sites": [["Dy", "4f", "1/3", "2/3", 0.6175], ["Ni", "2b", 0, 0, 0.25], ["As", "2a", 0, 0, 0], ["As", "2c", "1/3", "2/3", 0.25]], "relaxed_in": "r²SCAN", "starting_structure": "a calculated one from the Materials Project"}, "values": {"band_gap_eV": 0.0}, "ground_state": {"method": "r²SCAN", "program": "our DFT code", "energy_above_hull_meV_per_atom": 27, "band_gap_eV": 0.0, "magnetic_order_without_4f_moments": "none"}, "run_times": {"this_property": ["Our DFT code, HSE06 single point with band energies (10 atoms, 98 k-points, bands at 2 k-points): 96 s on 16 vCPUs (AMD EPYC)."]}}